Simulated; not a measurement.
{"formula": "CaAg3Zn2", "space_group": "Cmcm", "property": "relaxed structure and formation energy", "method": {"name": "r²SCAN", "program": "dft", "known_error": "On alloys and other crystals with few anions or none in our tests, it missed measured formation enthalpies by 0.05 eV per atom and volumes by 1.5% on average. Its competing phases and elements may have used any of our builds. Put on one zero, their energies agreed within 0.13 meV per atom in nine of ten, but about one magnetic run in fifty ended in another state."}, "notes": ["A learned potential took the relaxation's first steps, and DFT finished it. No distortion of lower symmetry was looked for, except any that an order of spins or orbitals brings, so the crystal may be unstable against one.", "The hull is built from a list of measured and predicted phases of these elements, in the same method. Most of those were relaxed by a learned potential and then loosely by DFT, which in a few left the potential's cell as it was.", "In our tests the cohesive energies of 22 transition metals missed by 0.4 eV per atom on average, and a compound carries its elements' errors in proportion.", "The states at the Fermi level are averaged over about 0.1 eV.", "A label such as Ag1 counts that element's sites, in the structure's order.", "The formation energy is relative to fcc Ca, fcc Ag and hcp Zn.", "Our list of phases has no other structure of this formula, so none was compared."], "structure": {"cell": {"a": 10.084, "b": 9.01, "c": 5.235}, "sites": [["Ca", "4c", 0, 0.1786, 0.25], ["Ag", "4c", 0, 0.5454, 0.25], ["Ag", "8g", 0.1865, 0.767, 0.25], ["Zn", "8e", 0.2661, 0, 0]], "relaxed_in": "r²SCAN", "before_relaxation": {"source": "a calculated one from the Alexandria database", "space_group": "Cmcm", "cell": {"a": 10.068, "b": 9.11, "c": 5.366}, "sites": [["Ca", "4c", 0, 0.1811, 0.25], ["Ag", "4c", 0, 0.5414, 0.25], ["Ag", "8g", 0.1854, 0.7672, 0.25], ["Zn", "8e", 0.2645, 0, 0]]}}, "values": {"formation_energy_eV_per_atom": -0.18, "energy_above_hull_meV_per_atom": 36, "cohesive_energy_eV_per_atom": 2.45, "band_gap_eV": 0.0, "states_at_fermi_level_per_eV_per_atom": 0.37, "unenhanced_sommerfeld_coefficient_mJ_per_K2_per_mol_of_atoms": 0.87, "density_g_per_cm3": 6.9, "volume_Å3_per_atom": 19.82, "magnetic_order": "none", "dimensions_of_bonding": 3, "is_polar": false, "nearest_neighbours_Å": {"Ag–Zn": 2.6, "Ca–Ag": 3.26}, "neighbours": {"Ca": "9 Ag (6 at 3.26, 1 at 3.31 and 2 at 3.61 Å), 4 Zn at 3.39 Å and 2 Ca at 4.15 Å [4 more Zn at 3.96 Å]", "Ag1": "4 Zn at 2.73 Å, 4 Ag at 2.74 Å and 3 Ca (1 at 3.31 and 2 at 3.61 Å)", "Ag2": "4 Zn (2 at 2.60 and 2 at 2.78 Å), 3 Ag (1 at 2.74 and 2 at 2.93 Å) and 3 Ca at 3.26 Å", "Zn": "6 Ag (2 at 2.60, 2 at 2.73 and 2 at 2.78 Å), 2 Zn at 2.62 Å and 2 Ca at 3.39 Å"}, "lowest_mixture_of_other_formulas": [{"formula": "CaAg2Zn3", "space_group": "P6/mmm", "share_of_atoms": 0.564, "formation_energy_eV_per_atom": -0.238, "structure_is_from": "Alexandria"}, {"formula": "Ca2Ag7", "space_group": "Cmcm", "share_of_atoms": 0.269, "formation_energy_eV_per_atom": -0.218, "structure_is_from": "the Materials Project"}, {"formula": "CaAg8Zn4", "space_group": "I4/mmm", "share_of_atoms": 0.167, "formation_energy_eV_per_atom": -0.14, "structure_is_from": "OQMD"}], "energy_above_that_mixture_meV_per_atom": 36}, "notes_on_the_results": {"notes": ["No lower state came from starting with parallel spins."]}, "run_times": {"relaxation_and_ground_state": ["The learned potential PET-MAD, first guess at the structure, which DFT may not use (12 atoms): 14 s on 4 vCPUs (Intel Xeon).", "r²SCAN single point, 5 runs (12 atoms): from 18 s (128 k-points, light settings) to 45 s (360 k-points) on 4 vCPUs (Intel Xeon), summing to 2.7 min.", "r²SCAN relaxation (12 atoms, 180 k-points, 6 steps): 8 s on 16 vCPUs (AMD EPYC).", "r²SCAN single point with band energies (12 atoms, 200 k-points, bands at 171 k-points): 6 s on 16 vCPUs (AMD EPYC).", "Together these used 15 vCPU-minutes."]}}